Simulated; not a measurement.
{"formula": "Tl3Cu4USe6", "space_group": "P2_1/c", "property": "relaxed structure and formation energy", "method": {"name": "r²SCAN", "program": "dft", "known_error": "On compounds of Pa to Cm in our tests, with or without rVV10, it missed over 50 measured formation enthalpies by 0.07 to 0.08 eV per atom and 147 volumes by 2.2% on average. Its competing phases and elements may have used any of our builds. Put on one zero, their energies agreed within 0.13 meV per atom in nine of ten, but about one magnetic run in fifty ended in another state."}, "notes": ["The values with spin–orbit coupling rest on a further run, with no atom moved and the spins started along c. All the others leave it out. With Pa to Cm we haven't tested the coupling's effect on the formation energy against measurement, and it can differ much between functionals and between programs.", "The hull is built from a list of measured and predicted phases of these elements, in the same method. Most of those were relaxed by a learned potential and then loosely by DFT, which in a few left the potential's cell as it was.", "In our tests the cohesive energies of 22 transition metals missed by 0.4 eV per atom on average, and a compound carries its elements' errors in proportion.", "In our tests the cohesive energies of Th to Cm missed by up to 1 eV per atom.", "Without spin–orbit coupling, which lowers free atoms of Tl, Pb, Bi and Po, the cohesive energy is too high.", "A label such as Tl1 counts that element's sites, in the structure's order.", "The formation energy is relative to hcp Tl, fcc Cu, α-U and trigonal Se.", "Our list of phases has no other structure of this formula, so none was compared.", "A partly filled 5f shell has several states in r²SCAN, and a calculation can end in one that is up to 0.1 eV per atom above the lowest, with another gap and another ranking of the magnetic orders.", "The moments on uranium are the spins alone, without the orbital moment, which opposes the spin and is usually as large or larger. The real moments on uranium, and their order, may be quite different, or they may vanish.", "Uranium has no stable isotope, so this crystal is radioactive.", "r²SCAN can choose the wrong magnetic order, or give one to a crystal that really has none."], "caution": "Some of these results are doubtful; see the notes after them.", "structure": {"cell": {"a": 15.405, "b": 11.455, "c": 7.663, "beta": 94.29}, "sites": [["Tl", "4e", 0.2074, 0.1069, 0.6455], ["Tl", "4e", 0.2515, 0.7161, 0.053], ["Tl", "4e", 0.2897, 0.0903, 0.1096], ["Cu", "4e", 0.015, 0.5943, 0.0901], ["Cu", "4e", 0.0205, 0.7273, 0.815], ["Cu", "4e", 0.4922, 0.5986, 0.5825], ["Cu", "4e", 0.4932, 0.7249, 0.3036], ["U", "2a", 0, 0, 0], ["U", "2d", 0.5, 0, 0.5], ["Se", "4e", 0.077, 0.217, 0.9551], ["Se", "4e", 0.0971, 0.5413, 0.8262], ["Se", "4e", 0.1282, 0.6096, 0.3293], ["Se", "4e", 0.3789, 0.6194, 0.7854], ["Se", "4e", 0.4061, 0.5476, 0.2975], ["Se", "4e", 0.4118, 0.2127, 0.4386]], "relaxed_in": "r²SCAN", "before_relaxation": {"source": "a measured one from the Crystallography Open Database", "space_group": "P2_1/c", "cell": {"a": 14.962, "b": 11.4, "c": 7.623, "beta": 94.32}, "sites": [["Tl", "4e", 0.2159, 0.1114, 0.6479], ["Tl", "4e", 0.2511, 0.7162, 0.0543], ["Tl", "4e", 0.2817, 0.0854, 0.1129], ["Cu", "4e", 0.0164, 0.5928, 0.0929], ["Cu", "4e", 0.0241, 0.7277, 0.8151], ["Cu", "4e", 0.4931, 0.5984, 0.5839], ["Cu", "4e", 0.4957, 0.7247, 0.3031], ["U", "2a", 0, 0, 0], ["U", "2d", 0.5, 0, 0.5], ["Se", "4e", 0.0786, 0.217, 0.9549], ["Se", "4e", 0.1023, 0.5397, 0.8253], ["Se", "4e", 0.1335, 0.6049, 0.3327], ["Se", "4e", 0.3765, 0.6192, 0.7878], ["Se", "4e", 0.4024, 0.549, 0.2957], ["Se", "4e", 0.4055, 0.2105, 0.4392]]}}, "values": {"formation_energy_eV_per_atom": -0.652, "energy_above_hull_meV_per_atom": 0, "cohesive_energy_eV_per_atom": 3.68, "band_gap_eV": 0.62, "gap_is_direct": false, "least_direct_gap_eV": 0.82, "density_g_per_cm3": 7.78, "volume_Å3_per_atom": 24.08, "magnetic_order": "antiferromagnetic", "kind_of_order_is_decided_in_this_method": false, "net_moment_μB_per_formula_unit": 0.0, "formation_energy_with_spin_orbit_eV_per_atom": -0.627, "band_gap_with_spin_orbit_eV": 0.56, "dimensions_of_bonding": 3, "is_polar": false, "nearest_neighbours_Å": {"Cu–Se": 2.43, "U–Se": 2.75, "Tl–Se": 3.03}, "neighbours": {"Tl1": "5 Se at 3.13 to 3.65 Å and 2 Tl at 3.69 and 3.71 Å [1 more Se at 3.83 Å]", "Tl2": "6 Se at 3.14 to 3.50 Å [2 more Se at 4.19 to 4.30 Å]", "Tl3": "5 Se at 3.03 to 3.70 Å, 2 Tl at 3.69 and 3.71 Å and 3 Cu (1 at 3.70, 1 at 3.77 and 1 at 3.81 Å) [2 more Se at 3.82 to 3.91 Å]", "Cu1": "4 Se (2 at 2.44, 1 at 2.54 and 1 at 2.59 Å), 3 Cu (1 at 2.59, 1 at 2.61 and 1 at 2.67 Å) and 1 U at 3.35 Å [CuSe₄ tetrahedron, angles 100 to 117°]", "Cu2 and Cu4": "4 Se at 2.43 to 2.50 Å and 2 Cu at 2.58 to 2.67 Å [CuSe₄ tetrahedron, angles 102 to 123°]", "Cu3": "4 Se at 2.43 to 2.63 Å and 3 Cu (1 at 2.58, 1 at 2.61 and 1 at 2.64 Å) [CuSe₄ tetrahedron, angles 103 to 117°]", "U1": "6 Se (2 at 2.75, 2 at 2.79 and 2 at 2.85 Å) and 2 Cu at 3.35 Å [USe₆ octahedron, angles 87 to 93°]", "U2": "6 Se (2 at 2.76, 2 at 2.81 and 2 at 2.84 Å) [USe₆ octahedron]", "Se1 and Se6": "3 Cu at 2.45 to 2.63 Å, 1 U at 2.79 to 2.81 Å and 2 Tl at 3.13 to 3.46 Å", "Se2": "3 Cu (1 at 2.43, 1 at 2.44 and 1 at 2.54 Å), 1 U at 2.85 Å and 2 Tl at 3.34 and 3.47 Å", "Se3 and Se4": "2 Cu at 2.44 to 2.50 Å, 1 U at 2.75 to 2.76 Å and 3 Tl at 3.03 to 3.19 Å", "Se5": "3 Cu (2 at 2.43 and 1 at 2.54 Å), 1 U at 2.84 Å and 3 Tl (1 at 3.47, 1 at 3.50 and 1 at 3.65 Å)"}, "lowest_mixture_of_other_formulas": [{"formula": "TlCu2Se2", "space_group": "I4/mmm", "share_of_atoms": 0.5, "formation_energy_eV_per_atom": -0.318, "structure_is_from": "the Materials Project"}, {"formula": "TlCuUSe3", "space_group": "Cmcm", "share_of_atoms": 0.343, "formation_energy_eV_per_atom": -1.049, "structure_is_by_analogy": true}, {"formula": "Tl4USe4", "space_group": "C2/m", "share_of_atoms": 0.129, "formation_energy_eV_per_atom": -0.895, "structure_is_from": "Alexandria"}, {"formula": "Cu", "share_of_atoms": 0.029}], "energy_above_that_mixture_meV_per_atom": -18}, "measured": ["Measured at 100 K: a = 14.962 Å, b = 11.400 Å, c = 7.623 Å and β = 94.32° (Bugaris et al., Inorganic Chemistry, 2011; COD 4325665). The relaxed volume is 4.0% larger. In the measured cell, the relaxed fractional coordinates put every atom within 0.14 Å of its measured place.", "Measured: volume 23.15 Å³/atom (100 K, diffraction)."], "notes_on_the_results": {"notes": ["DFT reaches this structure both by itself and after a learned potential has taken the relaxation's first steps. No distortion of lower symmetry was looked for, except any that an order of spins or orbitals brings, so the crystal may be unstable against one.", "Through its 5 Se, Tl1 shares a face with 1 Tl, edges with 1 Tl, 3 Cu and 1 U, and corners with 4 Tl (Tl–Se–Tl 65 to 120°), 8 Cu and 3 U. Through its 6 Se, Tl2 shares a face with 1 Tl, edges with 2 Tl, 3 Cu and 1 U, and corners with 4 Tl (Tl–Se–Tl 89 to 120°), 8 Cu and 4 U. Through its 5 Se, Tl3 shares edges with 1 Tl, 3 Cu and 1 U, and corners with 6 Tl (Tl–Se–Tl 65 to 107°), 8 Cu and 3 U. Through its 4 Se, each Cu shares edges with 2 to 3 Tl, 2 to 3 Cu and 1 to 2 U, and corners with 4 to 7 Tl, 1 to 3 Cu (Cu–Se–Cu 102 to 104°) and 0 to 2 U. Through its 6 Se, U1 shares edges with 2 Tl and 6 Cu, and corners with 12 Tl and 4 Cu. Through its 6 Se, U2 shares edges with 4 Tl and 6 Cu, and corners with 8 Tl and 4 Cu.", "The relaxed crystal is itself among the listed phases, and the Materials Project or the COD lists a sample in its space group.", "The magnetic order is undecided, since a search that included doubled cells couldn't be completed, and an order in one may lie lower.", "The band gap is indirect, from Γ to the zone-boundary point k = (0.5, 0.5, −0.5). The least direct gap lies at a point near k = (0, 0.3, 0). r²SCAN puts the filled 5f levels of uranium too high and the empty ones too low, so the real gap may be much wider than r²SCAN's. Here k is in the reciprocal axes of the conventional cell.", "Spin–orbit coupling changes the gap by at most a third, and on average narrows the direct gaps by under a third of the least one, so the bands are taken not to be inverted by it. Its band edges weren't searched for again with spin–orbit coupling, so its gap with that may be too wide."]}, "run_times": {"relaxation_and_ground_state": ["The learned potential PET-OMat, first guess at the structure, which DFT may not use (56 atoms): 10 s on 4 vCPUs (AMD EPYC).", "r²SCAN single point, 21 runs: from 22 s (56 atoms, 12 k-points, light settings) to 8.4 min (112 atoms, 9 k-points, spin-polarised, light settings) on 16 vCPUs (Intel Xeon), summing to 61 min.", "r²SCAN relaxation, 8 runs (56 atoms, spin-polarised): from 23 min (12 k-points, 6 steps) to 72 min (16 k-points, 12 steps) on 16 vCPUs (Intel Xeon), summing to 5.7 h.", "r²SCAN relaxation, unfinished (112 atoms, 16 k-points, spin-polarised): 5.0 h on 32 vCPUs (Intel Xeon).", "r²SCAN single point with band energies, 4 runs (56 atoms, spin-polarised): from 1.9 min (12 k-points, bands at 13 k-points) to 15 min (36 k-points, bands at 131 k-points) on 16 vCPUs (Intel Xeon), summing to 29 min.", "r²SCAN+SOC single point with band energies (56 atoms, 12 k-points, bands at 13 k-points): 12 min on 16 vCPUs (Intel Xeon).", "Together these used 278 vCPU-hours."]}}